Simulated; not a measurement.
{"formula": "Au2ZnIn", "space_group": "P4mm", "property": "orbital make-up of the electronic states", "method": {"name": "r²SCAN, with Löwdin's projections of the states", "program": "our DFT code", "known_error": "In our tests on 61 crystals, our DFT code and VASP agreed within 0.05 eV on a centre and 1 point on a share nine times in ten, but another choice of orbitals often changes a share by 10 to 60% of itself, and typically moves a centre by 0.1 eV, or by 0.3 for an early metal's d and 0.7 for a metal's p."}, "notes": ["Our DFT code projects the states on free atoms' orbitals, made orthogonal by Löwdin's method, and our own script averages over energy, so counts and shares are approximate.", "A shell's centre is the mean energy of the middle 80% of its filled states, over all its element's atoms, and its marks are the means around their 10% and 90% points. Its count includes its share of the bonds, so a formally empty shell has one too.", "In our tests against measurement (in arXiv:1505.05245 and arXiv:2007.11150), r²SCAN put the d states of Zn and Cd 1.6 to 3.2 eV too high.", "Energies are from the Fermi level, and states are counted down to −12 eV, or −17 for Zn 3d, In 5s and In 5p. A shell may have gaps between its marks, so its centre is a mean and needn't be a level. Weight in a distant band can pull a mark far out, and the centre too.", "Densities of states are of both spins, and are converged to about 5%, except beside narrow peaks and in dips. Those at the Fermi level are averaged over about 0.1 eV, so beside a steep edge they take in its tail.", "These states are calculated without spin–orbit coupling, which would split Au 5d and In 5p."], "caution": "Some of these results are doubtful; see the notes after them.", "structure": {"cell": {"a": 3.656, "c": 5.526}, "sites": [["Au", "1a", 0, 0, 0], ["Au", "1b", 0.5, 0.5, 0.3057], ["Zn", "1a", 0, 0, 0.4826], ["In", "1b", 0.5, 0.5, 0.7936]], "relaxed_in": "r²SCAN", "starting_structure": "a calculated one from the Alexandria database"}, "values": {"filled_shells": {"Au 5d": {"electrons_per_atom": 9.7, "centre_eV": -4.84, "lower_mark_eV": -6.3, "upper_mark_eV": -3.6}, "Zn 3d": {"electrons_per_atom": 10.0, "centre_eV": -7.55, "lower_mark_eV": -7.8, "upper_mark_eV": -6.8}, "In 5s": {"electrons_per_atom": 1.4, "centre_eV": -5.82, "lower_mark_eV": -9.2, "upper_mark_eV": -1.0}, "In 5p": {"electrons_per_atom": 2.5, "centre_eV": -4.07, "lower_mark_eV": -7.9, "upper_mark_eV": -0.7}}, "states_at_the_fermi_level_per_eV_per_atom": 0.24, "mean_states_per_eV_per_atom_in_ranges_from_the_fermi_level": {"−1.5 to 0 eV": 0.32, "−0.3 to 0 eV": 0.26, "0 to 0.3 eV": 0.23, "0 to 1.5 eV": 0.24}, "shares_at_the_fermi_level_percent": {"In 5p": 30, "Au 5d": 10, "In 5s": 10, "Zn 3d": 1, "the rest": 49}, "states_at_the_fermi_level_per_eV_per_atom_of_its_element": {"Au 5d": 0.049, "Zn 3d": 0.005, "In 5s": 0.097, "In 5p": 0.29}}, "ground_state": {"method": "r²SCAN", "program": "our DFT code", "energy_above_hull_meV_per_atom": 74, "magnetic_order": "none"}, "notes_on_the_results": {"notes": ["Within 1.5 eV of the Fermi level the density of states, per eV and atom and averaged over about 0.1 eV, is highest (0.40) at −1.25 eV. Within 1.5 eV of the Fermi level it is lowest (0.20) at +0.35 eV.", "The rest of the states lies in shells that aren't named, such as most elements' outer s, or in no orbital, as between the atoms. At the Fermi level it is so large that the named shells are a poor description. Most metals' empty p shells aren't projected on, so their neighbours' counts and shares take in part of that weight."]}, "run_times": {"this_property": ["Our DFT code, r²SCAN single point with density of states (4 atoms, 700 k-points, 3,888-point k-mesh for the density of states): 33 s on 4 vCPUs (Intel Xeon)."]}}